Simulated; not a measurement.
{"formula": "CaCu2S2", "space_group": "P-3m1", "property": "orbital make-up of the electronic states", "method": {"name": "r²SCAN, with Löwdin's projections of the states", "program": "our DFT code", "known_error": "In our tests on 61 crystals, our DFT code and VASP agreed within 0.05 eV on a centre and 1 point on a share nine times in ten, but another choice of orbitals often changes a share by 10 to 60% of itself, and typically moves a centre by 0.1 eV, or by 0.3 for an early metal's d and 0.7 for a metal's p."}, "notes": ["Our DFT code projects the states on free atoms' orbitals, made orthogonal by Löwdin's method, and our own script averages over energy, so counts and shares are approximate.", "A shell's centre is the mean energy of the middle 80% of its filled states, over all its element's atoms, and its marks are the means around their 10% and 90% points. Its count includes its share of the bonds, so a formally empty shell has one too.", "Energies are from the valence-band top, and states are counted down to −12 eV, or −17 for S 3p. A shell may have gaps between its marks, so its centre is a mean and needn't be a level. Weight in a distant band can pull a mark far out, and the centre too.", "The shares of the highest filled and the lowest empty state are means over any states that are degenerate with them. Those within 0.3 eV can differ, since a flatter band nearby can outweigh that state.", "The empty d shell of Ca is projected on for the shares, and not for the counts.", "The d shell of Ca is wide enough to take in part of the neighbours' states, so its weight in the filled states can be too high.", "The remaining notes are on the crystal's structure and ground state.", "r²SCAN puts Cu's and Ag's filled d levels too high, so such a compound's gap is typically 0.6 to 1.1 eV too narrow, and can close."], "caution": "Some of these results are doubtful; see the notes after them.", "structure": {"cell": {"a": 3.894, "c": 6.505}, "sites": [["Ca", "1a", 0, 0, 0], ["Cu", "2d", "1/3", "2/3", 0.3743], ["S", "2d", "1/3", "2/3", 0.7412]], "relaxed_in": "r²SCAN", "starting_structure": "a measured one from the Crystallography Open Database"}, "values": {"filled_shells": {"Cu 3d": {"electrons_per_atom": 9.8, "centre_eV": -2.13, "lower_mark_eV": -4.0, "upper_mark_eV": -0.9}, "S 3p": {"electrons_per_atom": 5.2, "centre_eV": -4.25, "lower_mark_eV": -6.0, "upper_mark_eV": -0.9}}, "shares_within_0.3_eV_of_the_valence_band_top_percent": {"Cu 3d": 49, "S 3p": 46, "Ca 3d": 2, "the rest": 3}, "shares_within_0.3_eV_of_the_conduction_band_bottom_percent": {"S 3p": 6, "Ca 3d": 4, "Cu 3d": 1, "the rest": 89}, "shares_of_the_highest_filled_state_percent": {"S 3p": 53, "Cu 3d": 46, "the rest": 1}, "shares_of_the_lowest_empty_state_percent": {"Ca 3d": 3, "S 3p": 1, "the rest": 96}}, "ground_state": {"method": "r²SCAN", "program": "our DFT code", "energy_above_hull_meV_per_atom": 17, "magnetic_order": "none"}, "notes_on_the_results": {"notes": ["The rest of the states lies in shells that aren't named, such as most elements' outer s, or in no orbital, as between the atoms. At the conduction-band bottom it is so large that the named shells are a poor description. Most metals' empty p shells aren't projected on, so their neighbours' counts and shares take in part of that weight.", "The remaining notes are on the crystal's structure and ground state.", "Only estimates put some other structures of this formula higher, so one may still be lower. They rest partly on a stored DFT result in our DFT code's r²SCAN+rVV10, shifted by a fit to the scale of our DFT code's r²SCAN, and partly on a structure that a learned potential relaxed, and DFT didn't."]}, "run_times": {"this_property": ["Our DFT code, r²SCAN single point with density of states, 2 runs (5 atoms, 256 k-points, 2,601-point k-mesh for the density of states): 10 to 11 s each on 4 vCPUs (AMD EPYC).", "Of these, the runs added for the analysis of the shells used 44 vCPU-seconds.", "Of these, the runs added for the analysis of the band edges used 40 vCPU-seconds."]}}